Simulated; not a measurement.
{"series": "MoCl4* + B* → MoCl3* + BCl* on Mo(321)", "what_changes": "the layer that covers the face", "about": "These values are gathered from the members' own records, and the series may have further members that aren't given here. A pair of members is compared in the methods that have both. The methods disagree on it if two put it in opposite orders, each by more than any stated margin, and it's otherwise too close to tell if one is within that margin. Signs are counted likewise. A percentage is null where the mean size is within the margin. Agreement between methods doesn't show that they're right.", "quantities": [{"quantity": "the top above the reactants, in eV", "methods_and_checks": ["Plane-wave PAW DFT. rev-vdW-DF2 made the structures and vibrations, from starts that learned potentials proposed, and r²SCAN+rVV10, optB88-vdW and RPBE are single points on those structures. optB88-vdW is close kin to rev-vdW-DF2, so their agreement shows little. RPBE has no dispersion, so it binds large fragments too weakly, to the slab and to each other. A star marks what is adsorbed. Energies are electronic, with no zero-point energy unless they say so. PET-MAD ran with D3 dispersion. A covered cell keeps its whole layer, and no barrier to getting through that is counted. Against 15 barriers of small molecules on Ru, Rh, Ir and NiAl, derived from measurements (three are those of functionals that match molecular beams, one of them RPBE), the mean absolute error was 0.41 eV (46% of the mean size) in rev-vdW-DF2, 0.50 (55%) in r²SCAN+rVV10, 0.35 (39%) in optB88-vdW and 0.16 (18%) in RPBE. On average rev-vdW-DF2 put the 7 from the gas 0.56 eV (77%) too low, the 5 splittings on the surface 0.29 eV (31%) too low and the 3 recombinations 0.28 eV (22%) too high. In rev-vdW-DF2, 29 differences between them of over 0.2 eV (0.87 on average) were 58% off, and 86% had the right sign. So rev-vdW-DF2 missed our pass mark (0.2 eV and 25%, with differences under 50% off and 85% right in sign). RPBE met it. Trends between faces are barely tested. No measured case had a halogen, a precursor or a large ligand, or was on Mo or a silicide. That check is of clean faces. Among spectators only two values were checked, water's binding among O on Ru and CO's barrier to burning among O on Rh (with 0.44 of a layer, against the measured 0.5), and the mean absolute error was 0.18 eV (20% of the mean size) in rev-vdW-DF2, 0.33 (37%) in r²SCAN+rVV10, 0.18 (21%) in optB88-vdW and 0.27 (30%) in RPBE. These are too few for a pass."], "members": [{"member": "none", "rev-vdW-DF2": 1.01, "r²SCAN+rVV10": 1.15, "optB88-vdW": 1.05, "RPBE": 0.86}, {"member": "B*, 18 in the cell, or 16.2 a nm²", "note": "On the lowest proposed path DFT couldn't converge this step's saddle, so the barrier is only an estimate, which may be too high or too low. Its own record lists doubts.", "r²SCAN+rVV10": 0.15, "optB88-vdW": 0.06, "RPBE": 0.17}]}]}